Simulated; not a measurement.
{"formula": "Pd8Cu2Ag", "space_group": "C2/m", "property": "core-level shift in X-ray photoemission", "of": {"line": "Pd 3d", "reference": "palladium, in space group 225"}, "method": {"name": "r²SCAN without spin–orbit coupling, with a core electron lifted to the Fermi level on one atom in a supercell of 66 atoms, and the valence electrons relaxed (ΔSCF). Our own script subtracts the reference crystal's result", "program": "VASP 6.6.1", "known_error": "Our only tests on magnets were ten lines of Fe, Co, Ni, NiO, Co₃Sn₂S₂, CuBi₂O₄ and VN (to which r²SCAN gives moments), of which divalent Cu's lay 1.5 eV below the measured one, and the others from 0.7 below to 0.4 above, while in ionic oxides without moments most lines were about 1 eV too high."}, "notes": ["The sites of Pd are numbered as the structure lists them, and a value without a site is the mean over its atoms.", "A positive shift is a higher binding energy than the reference's. The initial-state part is from the level's depth in the ground state, and the screening part is positive where the hole is screened less well than in the reference. Satellites, vibrations and surfaces are left out.", "The level's depth is from the crystal's own cell, and the screening part from two runs of the supercell with the same settings, with the hole and without. There the hole's atom is a species of its own, and the others may have softer PAW files.", "The reference was calculated at its measured structure."], "caution": "The crystal's structure or ground state is in some doubt; see the notes after the results.", "values": {"binding_energy_from_the_fermi_level_eV": 335.17, "binding_energy_shift_eV": 0.09, "initial_state_part_eV": -0.15, "screening_part_eV": 0.24, "binding_energy_from_the_fermi_level_by_site_eV": {"Pd1": 335.16, "Pd2": 335.25, "Pd3": 335.16, "Pd4": 335.11}, "binding_energy_shift_by_site_eV": {"Pd1": 0.08, "Pd2": 0.17, "Pd3": 0.08, "Pd4": 0.03}, "initial_state_part_by_site_eV": {"Pd1": -0.16, "Pd2": -0.06, "Pd3": -0.19, "Pd4": -0.21}, "screening_part_by_site_eV": {"Pd1": 0.24, "Pd2": 0.23, "Pd3": 0.27, "Pd4": 0.23}, "counted_from": "the Fermi level", "reference_counted_from": "the Fermi level"}, "structure": {"cell": {"a": 13.965, "b": 3.843, "c": 6.219, "beta": 106.42}, "sites": [["Pd", "4i", 0.097, 0, 0.4615], ["Pd", "4i", 0.184, 0, 0.9137], ["Pd", "4i", 0.3573, 0, 0.8001], ["Pd", "4i", 0.4508, 0, 0.2745], ["Cu", "4i", 0.2719, 0, 0.3638], ["Ag", "2a", 0, 0, 0]], "relaxed_in": "r²SCAN", "starting_structure": "a calculated one from the Alexandria database"}, "ground_state": {"method": "r²SCAN", "program": "our DFT code", "energy_above_hull_meV_per_atom": 15, "magnetic_order": "ferromagnetic", "kind_of_order_is_decided_in_this_method": false}, "notes_on_the_results": {"notes": ["The spins were started in the crystal's ferromagnetic order. The reference, palladium, is calculated with no moments allowed, so any shift includes what the moments themselves do.", "The remaining notes are on the crystal's structure and ground state.", "The magnetic order is undecided, since the lowest states are too close to rank with confidence. DFT often gives a metal weak moments that the real one lacks, so this one's may not be real."]}, "run_times": {"this_property": ["VASP, r²SCAN ground state with its core levels, 2 runs: 15 s (1 atom, 24×24×24 k-mesh) and 19 min (11 atoms, 600 k-points, spin-polarised) on 16 vCPUs.", "VASP, r²SCAN ΔSCF core-level binding energy from a ground state and a core-hole run, 5 runs: from 4.9 min (27 atoms, 4×4×4 k-mesh) to 2.2 h (66 atoms, 36 k-points, spin-polarised) on 16 vCPUs (AMD EPYC), summing to 6.6 h.", "Together these used 111 vCPU-hours.", "Its runs, timed or not, include those on its reference."]}}